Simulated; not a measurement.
{"material": "amorphous Si₆₃B₃₇ oxynitride with 52% N", "nominal_atomic_percent": {"B": 15.16, "N": 30.69, "O": 28.33, "Si": 25.81}, "how_its_cells_were_made": "The learned potential PET-MAD-S 1.6 cooled 6 melts of about 102 atoms (starting temperature 3700 to 4200 K) at 100 to 120 K/ps, with its pressure corrected to DFT's, to 45% of their starting temperature, and then to 300 K in a few ps. VASP, in r²SCAN+rVV10 without spin, then relaxed each glass's atoms and volume at 0 K. Springs kept the hot anions from pairing. So fast a quench leaves more disorder than a real glass has, and the composition may really crystallise or unmix.", "caution": "Some of these results are doubtful; see the notes after them.", "cell": "Number 3 of 6. One cell's values scatter about the glass's.", "atoms_in_the_cell": {"B": 15, "N": 31, "O": 28, "Si": 26}, "structure": {"method": "A learned potential's quench, last relaxed in r²SCAN+rVV10 by our DFT code.", "cubic_cell_side_angstrom": 10.548, "positions_angstrom": {"B": [[7.22, 2.61, 8.67], [4.78, 2.15, 3.11], [1.62, 8.21, 9.69], [4.91, 3.6, 5.47], [6.01, 9.4, 0.43], [0.34, 8.32, 7.63], [10.35, 7.87, 3.73], [7.65, 6.68, 1.46], [9.54, 8.41, 1.37], [6.32, 8.15, 7.33], [2.63, 2.54, 5.79], [6.3, 3.71, 4.19], [2.72, 8.82, 7.28], [4.33, 6.56, 1.15], [8.32, 7.65, 9.91]], "N": [[7.99, 3.32, 9.69], [10.52, 7.88, 2.29], [4.51, 5.28, 1.97], [2.78, 4.25, 8.66], [1.98, 4.43, 0.79], [0.52, 8.9, 8.94], [7.34, 7.59, 6.5], [3.62, 3.62, 6.05], [2.12, 8.77, 0.47], [8.05, 6.46, 9.13], [10.2, 2.7, 0.72], [4.47, 7.84, 1.82], [5.45, 8.97, 4.23], [3.73, 9.53, 6.52], [5.17, 2.85, 4.25], [7.26, 5.43, 0.85], [9.7, 7.73, 7.09], [1.36, 6.75, 10.1], [9.85, 0.87, 9.64], [1.33, 3.0, 6.3], [6.56, 9.57, 1.66], [8.26, 10.28, 6.16], [0.47, 6.73, 4.45], [1.48, 8.38, 6.73], [9.54, 8.89, 4.48], [6.28, 4.31, 5.5], [7.28, 1.23, 8.58], [8.5, 7.6, 0.8], [6.84, 6.86, 2.66], [4.0, 6.42, 10.27], [5.0, 9.05, 10.15]], "O": [[3.07, 1.28, 5.49], [1.67, 1.05, 1.02], [9.89, 9.56, 0.78], [5.74, 1.46, 2.44], [3.89, 10.53, 1.55], [7.83, 1.28, 0.97], [9.84, 5.09, 10.39], [3.53, 2.29, 2.55], [10.22, 1.25, 4.85], [10.37, 5.04, 2.32], [5.35, 7.3, 7.93], [8.59, 5.17, 6.89], [8.42, 8.91, 9.31], [6.93, 4.07, 3.05], [3.13, 7.44, 4.94], [3.83, 2.2, 10.48], [6.25, 9.44, 7.69], [10.2, 4.04, 4.62], [3.76, 1.49, 8.0], [1.86, 5.79, 6.58], [8.74, 2.81, 6.24], [8.05, 0.53, 3.48], [1.56, 2.0, 9.18], [2.06, 4.53, 3.6], [2.28, 6.57, 2.21], [5.7, 0.9, 6.3], [2.99, 8.34, 8.59], [6.62, 3.49, 7.78]], "Si": [[3.22, 1.41, 1.22], [6.97, 0.31, 7.23], [6.23, 5.25, 2.19], [1.65, 7.08, 5.62], [0.64, 1.6, 10.44], [8.78, 2.01, 10.43], [7.09, 0.62, 2.2], [4.16, 8.66, 5.12], [8.24, 4.97, 10.08], [0.19, 4.28, 0.92], [1.33, 7.42, 1.24], [0.5, 5.11, 3.78], [8.43, 6.65, 7.47], [3.69, 9.08, 0.93], [4.14, 0.7, 6.62], [2.34, 4.32, 6.98], [5.84, 8.26, 2.77], [2.81, 5.0, 2.23], [7.56, 3.95, 6.56], [2.49, 5.42, 9.97], [9.78, 9.75, 9.7], [3.07, 2.52, 9.07], [9.07, 0.08, 4.66], [8.68, 8.61, 6.01], [4.46, 7.71, 9.2], [10.27, 2.73, 5.58]]}}, "density": {"method": "The volume that VASP's r²SCAN+rVV10 gave after the learned potential's quench.", "known_error": "It was 4% from the measured density (root mean square) in 45 oxide glasses and dense films.", "g_per_cm3": 2.51}, "thermal_conductivity": {"method": "Calculated by the harmonic theory of Allen and Feldman, in r²SCAN+rVV10 without spin, by our plane-wave PAW DFT code. That relaxed the cell's atoms again at its volume, to 0.003 eV/Å, and found its force constants by perturbation theory, at 500 eV and Γ. They were interpolated to 4×4×4 wavevectors, with the long-ranged forces of the Born charges. A mode's diffusivity sums its couplings to the others by the heat flux, and we gave that sum's delta function a Gaussian's standard deviation of 2 meV, which is four spacings of the lower half of the modes. The modes have Bose–Einstein statistics, and the structure is frozen at every temperature. Anharmonicity, the long free paths of sound waves, any electrons' heat and a film's interfaces are left out.", "known_error": "It usually reads low, and it failed its check on films. For about 55 bulk oxide glasses at room temperature, it gave a median 0.8 of the measured value, and 0.65 to 1.1 for eight in ten. About a quarter of those were measured as diffusivities, which we multiplied by our own heat capacities. For 19 oxide and nitride films the median was 0.8 too, but that range was 0.5 to 1.6, and it predicted the changes between one laboratory's films no better than assuming none. In–Zn and In–Ga–Zn oxides read 0.45 to 0.75, and no oxide of Hf or Zr could be checked. Other temperatures are nearly unchecked, and the cold values can be much lower still, as Si₃N₄'s was at 100 K.", "at_300_k_w_per_m_k": 1.02, "along_x_y_and_z_at_300_k_w_per_m_k": [1.0, 1.04, 1.01], "by_temperature_w_per_m_k": {"100 K": 0.413, "150 K": 0.628, "200 K": 0.793, "250 K": 0.92, "300 K": 1.02, "400 K": 1.16, "500 K": 1.25, "600 K": 1.31}}, "dielectric_response": {"method": "Perturbation theory in r²SCAN+rVV10 by our DFT code, on a shifted 2×2×2 mesh, with the ions' part from the harmonic modes at Γ. One soft mode can dominate that part in a cell.", "known_error": "These weren't themselves checked against measurements. In 356 oxide cells both constants were a median 2% above those of a method in VASP, whose static constant erred by about 25% against measured oxides. That one was 1.6 to 1.8 times too high for five of nine films with much La or Zr, and only 0.4 to 0.6 of the four highest measured constants, those of Nb₂O₅, SrTa₂O₆, LaLuO₃ and a bismuth borate.", "electronic_dielectric_constant": 3.06, "static_dielectric_constant": 5.8, "mean_born_charges_e": {"B": 2.02, "N": -2.08, "O": -1.81, "Si": 3.26}}, "notes_on_the_results": {"caution": ["In this cell, as last relaxed in r²SCAN+rVV10 by our DFT code, boron has only two neighbours within 2 Å at 1 of 15 sites. The learned potential's fast quench often leaves such atoms, which a real glass needn't have. In r²SCAN+rVV10, cells with them typically have a harmonic mode at 1,800 to 2,100 cm⁻¹, which cells without them lack."]}, "run_times": ["r²SCAN+rVV10 relaxation, perturbation theory with a field and Allen–Feldman sums in our DFT code (100 atoms): 345 s on 16 vCPUs (AMD EPYC)."]}